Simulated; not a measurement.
{"formula": "Mn3CrO8", "space_group": "P6_3mc", "property": "band gap", "method": {"name": "HSE06, without phonons or spin–orbit coupling", "program": "dft", "known_error": "In our tests on 44 magnetic insulators of 3d metals, HSE06 missed the measured gap, mostly an edge of absorption, by 0.7 eV on average, and was usually too wide."}, "notes": ["The least direct gap is taken within one spin.", "HSE06's band edges were sought on its k-mesh, at points where the ground state's bands lie at or near their edges, and where its own levels pointed to a narrower gap. So a place that symmetry doesn't fix is usually taken from those bands, and is only rough.", "HSE06 can hold up moments and open a false gap in a compound that is really a metal, as many with one d electron or a mixed valence are.", "Coordinates of k are in the reciprocal axes of the conventional cell.", "The remaining notes are on the crystal's structure and ground state.", "r²SCAN+U can choose the wrong magnetic order, or give one to a crystal that really has none."], "values": {"band_gap_eV": 2.01, "gap_type": "indirect", "valence_top_at": "H", "conduction_bottom_at": "near k = (0.2, 0.03, 0)", "least_direct_gap_eV": 2.1, "least_direct_gap_at": "near k = (0.33, 0, 0)", "sizes_of_the_largest_moments_within_atomic_spheres_μB": {"Mn": 2.67, "Cr": 1.76}}, "structure": {"cell": {"a": 5.674, "c": 8.724}, "sites": [["Mn", "6c", 0.168, 0.832, 0], ["Cr", "2b", "1/3", "2/3", 0.2797], ["O", "2a", 0, 0, 0.1059], ["O", "2b", "1/3", "2/3", 0.8894], ["O", "6c", 0.168, 0.832, 0.3889], ["O", "6c", 0.479, 0.521, 0.1268]], "relaxed_in": "r²SCAN+U (U = 1.7 eV on Mn and 1 eV on Cr)", "starting_structure": "a calculated one from the Materials Project"}, "ground_state": {"method": "r²SCAN+U", "program": "dft", "energy_above_hull_meV_per_atom": 63, "band_gap_eV": 0.55, "magnetic_order": "ferromagnetic"}, "notes_on_the_results": {"notes": ["Both edges belong to the majority spin."]}, "run_times": {"this_property": ["HSE06 single point with band energies (24 atoms, 48 k-points, bands at 7 k-points, spin-polarised): 3.5 min on 16 vCPUs (Intel Xeon)."]}}